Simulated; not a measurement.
{"formula": "Ca3NiCl8", "space_group": "R-3m", "property": "refractive index and optical absorption", "method": {"name": "r²SCAN+U+rVV10 by independent particles, moved to HSE06's gap, without excitons, local fields, phonons or spin–orbit coupling", "program": "dft", "known_error": "We have no test on magnets, and in our tests on 54 other crystals with direct gaps over 1.2 eV, it missed the refractive index measured below the gap by 3% on average."}, "notes": ["In a magnet one shift for all transitions is crude, and those within an ion's own shell, which colour many such crystals, are missing. Local fields would lower the index and the absorption most for light polarised perpendicular to its layers. In our tests on four layered semiconductors, that index less the one within the layers was 0.2 to 0.6 too high, so a large birefringence may be half the real one, and a small one many times too small or of the wrong sign.", "The onsets share the error of HSE06's gap. In our tests on 44 magnetic insulators of 3d metals, HSE06 missed the measured gap, mostly an edge of absorption, by 0.7 eV on average, and was usually too wide.", "The remaining notes are on the crystal's structure and ground state.", "In our tests on five chlorides and bromides, the gap in r²SCAN with a U was up to 1.5 eV too narrow.", "r²SCAN+U+rVV10 can choose the wrong magnetic order, or give one to a crystal that really has none."], "caution": "Some of these results are doubtful; see the notes after them.", "values": {"refractive_index_at_long_wavelengths": 1.72, "electronic_permittivity": 2.95, "refractive_index_at_589_nm": 1.74, "refractive_index_at_589_nm_by_polarisation": {"across c": 1.76, "along c": 1.71}, "birefringence_at_long_wavelengths": 0.043, "birefringence_at_589_nm": 0.047, "abbe_number": 41, "onset_of_direct_absorption_at_1_per_μm_eV": 4.65, "onset_above_band_gap_eV": 0.19, "onset_of_direct_absorption_at_10_per_μm_eV": 6.81, "direct_absorption_at_589_nm_per_μm": 0, "efficiency_of_an_ideal_solar_cell_0.5_μm_thick_by_direct_absorption_percent": 0.0}, "structure": {"cell": {"a": 7.855, "c": 17.256}, "sites": [["Ca", "9d", 0.5, 0, 0.5], ["Ni", "3b", 0, 0, 0.5], ["Cl", "6c", 0, 0, 0.2492], ["Cl", "18h", 0.1508, 0.8492, 0.5793]], "relaxed_in": "r²SCAN+U+rVV10 (U = 2.4 eV on Ni)", "starting_structure": "a calculated one from the Alexandria database"}, "ground_state": {"method": "r²SCAN+U+rVV10", "program": "dft", "energy_above_hull_meV_per_atom": 61, "magnetic_order": "antiferromagnetic"}, "notes_on_the_results": {"notes": ["Every transition is moved up by 1.06 eV, which makes the least direct gap 4.53 eV, as in HSE06. The band gap in HSE06 is 4.46 eV, and without phonons nothing is absorbed between the two.", "The transition across r²SCAN+U+rVV10's least direct gap is forbidden or nearly so: its Kane energy 2|p|²/m is under 0.01 eV. The first transition at that point whose mean Kane energy is 1 eV or more lies 1.97 eV higher.", "The polarisations' onsets lie close together: their spread, from where one reaches 1 per μm to where all do, is 0.08 eV.", "Up to 12 eV, the mean ε₂, smoothed by 0.1 eV, has peaks of 0.49 at 5.3 eV, 0.98 at 7.0 eV and 5.5 at 9.9 eV.", "The order of its spins splits polarisations that the given structure makes alike, so the spread of the onsets is unsure, and the birefringence may owe something to that order.", "The remaining notes are on the crystal's structure and ground state.", "The crystal's relaxation began in space group C2/m with 12 atoms in the primitive cell, and ended within 0.03 Å of the higher symmetry of space group R-3m.", "The spins lie 7.3 Å or more apart and hardly couple, so they would be paramagnetic at all but the lowest temperatures."]}, "run_times": {"this_property": ["HSE06 single point with band energies (24 atoms, 12 k-points, bands at 9 k-points, spin-polarised): 4.0 min on 16 vCPUs (Intel Xeon).", "r²SCAN+U+rVV10 single point with independent-particle optics, 2 runs (24 atoms, 72 k-points, spin-polarised): 88 s (1 k-point for the optics, 89 empty bands) and 98 min (151 empty bands, k·p interpolation between the k-points) on 16 vCPUs.", "Together these used 28 vCPU-hours."]}}